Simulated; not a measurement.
{"material": "BiAl₀.₇₅Lu₀.₂₅O₃/KTa₀.₇₅Sb₀.₂₅O₃ on KTa₀.₇₅Sb₀.₂₅O₃(001)", "family": "junctions of perovskite oxides", "design": {"substrate": "KTa0.75Sb0.25O3", "face": "001", "first": "BiAl0.75Lu0.25O3", "second": "KTa0.75Sb0.25O3"}, "junction": "BiAl₀.₇₅Lu₀.₂₅O₃/KTa₀.₇₅Sb₀.₂₅O₃ on KTa₀.₇₅Sb₀.₂₅O₃(001)", "structure": "perovskite", "substrate": "KTa₀.₇₅Sb₀.₂₅O₃", "face": "(001)", "method": {"program": "dft", "version": "0.2.0 for most permittivities and relaxations of superlattices", "settings": "PAW at 520 eV. Each layer is relaxed in r²SCAN as a strained bulk crystal. Its band edges are those of a dielectric-dependent hybrid, which is PBE0 with its share of exact exchange set once to the inverse of the layer's electronic permittivity in r²SCAN. r²SCAN adds the shifts from a finer k-mesh and from spin–orbit coupling. The potentials at the atoms of an r²SCAN superlattice line up the two layers, whose middles are held while the interfaces relax, and the barriers are the mean of its two interfaces'."}, "check_against_measurements": {"summary": "The barrier for holes was compared with five measured junctions (Schafranek et al., 2011; Treske et al., 2015; Baniecki et al., 2017; Kim et al., 2019; Hoffmann et al., 2026), which are too few for a verdict. Two of the five are photoemission values that their authors think 0.3 and 0.4 eV too small, and two more junctions were left out since laboratories disagree. Its mean error was 0.58 eV in a value, more than the measured values' mean size of 0.34 eV, and 0.43 eV in a change between two junctions, which beats predicting no change (0.73 eV) only through one of the five. Two barriers calculated as 1.1 eV were measured as 0.16 and 0.30 eV, and one calculated as −0.54 eV as 0.15 eV. HSE06, which hadn't been chosen beforehand, did better on the same five, with 0.37 eV in a value and 0.16 eV in a change. The barrier for electrons did worse than predicting no change, with a mean error of 1.2 eV on six junctions, whose values were derived from valence offsets and gaps, or from tunnelling fits that their authors call underestimates (Kim et al., 2017 and 2019; Cho et al., 2021). Alloys and the gaps are unchecked.", "properties": {"barrier for holes": {"bar": "missed, with too few cases, an error in a change of 0.43 eV, against a bar of 0.35 and 0.73 for predicting no change, and an error in a value of 0.58 eV, against a bar of 0.17", "least_change_taken_as_resolved": "0.75 eV"}}, "failed": {"barrier for electrons": "an error in a change of 0.83 eV, against a bar of 0.13 and 0.27 for predicting no change"}}, "warnings": "An alloy is one small ordered cell, the interfaces are undoped, and the atoms don't vibrate. Whether a layer could be grown, or would relax its strain, separate or take another structure, is untested. Each bulk layer keeps a centre of inversion, so a ferroelectric is calculated unpolarised. The superlattice's free planes can polarise. In five junctions with a titanate, barring their moves in the plane changed the r²SCAN line-up by up to 0.05 eV. Relaxed in the DFT code's r²SCAN, eleven alloys' lattice constants lay from 0.1% below to 0.8% above the interpolated ones, so an alloy's strains can be out by that much. Two B cations in equal amounts are in rock-salt order, whose gap may be far from a random alloy's. The layers share an AO plane at one interface and a BO₂ plane at the other, and the barriers are the mean of the two. Those planes leave no charge even where the cations' valences differ, so any electron gas is left out.", "definitions": "The barrier for electrons is the second layer's conduction edge less the first's, and that for holes is the first's valence edge less the second's. Of the four methods, the last is the result, and the only one that the check against measurements speaks of. The substrate only sets the lattice in the plane. Strain is positive under tension, against a lattice that in an alloy is interpolated linearly between calculated ones.", "barriers_from_the_first_layer_into_the_second_eV": {"r²SCAN": {"electrons": -0.308, "holes": 0.315}, "HSE06": {"electrons": -0.14, "holes": 0.436}, "dielectric-dependent hybrid": {"electrons": -0.033, "holes": 0.665}, "that hybrid with spin–orbit coupling": {"electrons": 0.408, "holes": 0.636}}, "calculated_alignment": "straddling (type I)", "layers": [{"material": "BiAl₀.₇₅Lu₀.₂₅O₃", "is_an_ordered_model_of_an_alloy": true, "strains_along_the_cell_vectors_in_the_plane_percent": [2.75, 2.75], "principal_strains_in_the_plane_percent": [2.75, 2.75], "strain_along_the_growth_percent": -1.06, "mean_bonds_A": {"Al–O": 1.963, "Lu–O": 2.191}, "mean_B_O_B_angles_degrees": {"in the plane": 154.3, "across the plane": 153.3}, "electronic_permittivity_r2scan": 5.7, "share_of_exact_exchange": 0.175, "orbitals_of_the_edges_r2scan": {"valence": {"O 2p": 0.847, "Lu 4f": 0.022, "Bi 6s": 0.116, "Bi 6p": 0.01}, "conduction": {"O 2s": 0.123, "O 2p": 0.159, "Lu 6s": 0.01, "Lu 5d": 0.035, "Bi 6p": 0.662}}, "gap_eV": {"r²SCAN": 2.701, "HSE06": 3.372, "dielectric-dependent hybrid": 3.528, "that hybrid with spin–orbit coupling": 3.08}, "structure_before_relaxing_A": {"symbols": ["O", "O", "O", "O", "O", "O", "O", "O", "O", "O", "O", "O", "Al", "Al", "Al", "Lu", "Bi", "Bi", "Bi", "Bi"], "cell": [[5.634, 0.0, 0.0], [0.0, 5.634, 0.0], [0.0, 0.0, 7.628632]], "positions": [[1.26765, 1.54935, -0.190719], [4.08465, 1.26765, 0.190719], [1.54935, 4.36635, -0.190719], [4.36635, 4.08465, 0.190719], [0.281695, 0.0, 1.907158], [2.535305, 2.817, 1.907158], [1.26765, 1.54935, 4.005035], [4.08465, 1.26765, 3.623597], [1.54935, 4.36635, 4.005035], [4.36635, 4.08465, 3.623597], [-0.281695, 0.0, 5.721474], [3.098695, 2.817, 5.721474], [0.0, 0.0, 0.0], [2.817, 2.817, 0.0], [0.0, 0.0, 3.814316], [2.817, 2.817, 3.814316], [2.817, 0.0, 1.907158], [0.0, 2.817, 1.907158], [2.817, 0.0, 5.721474], [0.0, 2.817, 5.721474]]}, "structure_after_relaxing_A": {"symbols": ["O", "O", "O", "O", "O", "O", "O", "O", "O", "O", "O", "O", "Al", "Al", "Al", "Lu", "Bi", "Bi", "Bi", "Bi"], "cell": [[5.634, 0.0, 0.0], [0.0, 5.634, 0.0], [0.079342, 0.053632, 7.671446]], "positions": [[1.40952, 1.48501, 7.306231], [4.081344, 1.260757, 0.317296], [1.631998, 4.426875, 7.35415], [4.303822, 4.202622, 0.365215], [0.417832, 0.178161, 1.86306], [2.358508, 2.818004, 1.75037], [0.994007, 1.6702, 4.01561], [4.115357, 1.061175, 3.436246], [1.597985, 4.626457, 4.2352], [4.719335, 4.017432, 3.655837], [5.29551, -0.124529, 5.808386], [3.354834, 2.869628, 5.921076], [-0.0, -0.0, 0.0], [2.817, 2.817, -0.0], [0.039671, 0.026816, 3.835723], [2.856671, 2.843816, 3.835723], [3.031208, -0.082592, 1.754933], [0.110597, 2.432548, 1.965214], [2.682133, 0.136224, 5.916513], [-0.031255, 3.255084, 5.706232]]}}, {"material": "KTa₀.₇₅Sb₀.₂₅O₃", "is_an_ordered_model_of_an_alloy": true, "strains_along_the_cell_vectors_in_the_plane_percent": [0.0, 0.0], "principal_strains_in_the_plane_percent": [0.0, 0.0], "strain_along_the_growth_percent": -0.05, "mean_bonds_A": {"Ta–O": 1.991, "Sb–O": 1.992}, "mean_B_O_B_angles_degrees": {"in the plane": 180.0, "across the plane": 180.0}, "electronic_permittivity_r2scan": 4.53, "share_of_exact_exchange": 0.221, "orbitals_of_the_edges_r2scan": {"valence": {"O 2p": 1.0}, "conduction": {"Ta 5d": 1.0}}, "gap_eV": {"r²SCAN": 2.707, "HSE06": 3.668, "dielectric-dependent hybrid": 4.161, "that hybrid with spin–orbit coupling": 4.124}, "structure_before_relaxing_A": {"symbols": ["O", "O", "O", "O", "O", "O", "O", "O", "O", "O", "O", "O", "Ta", "Ta", "Ta", "Sb", "K", "K", "K", "K"], "cell": [[5.634, 0.0, 0.0], [0.0, 5.634, 0.0], [0.0, 0.0, 7.967]], "positions": [[1.26765, 1.54935, -0.199192], [4.08465, 1.26765, 0.199192], [1.54935, 4.36635, -0.199192], [4.36635, 4.08465, 0.199192], [0.281676, 0.0, 1.99175], [2.535324, 2.817, 1.99175], [1.26765, 1.54935, 4.182692], [4.08465, 1.26765, 3.784308], [1.54935, 4.36635, 4.182692], [4.36635, 4.08465, 3.784308], [-0.281676, 0.0, 5.97525], [3.098676, 2.817, 5.97525], [0.0, 0.0, 0.0], [2.817, 2.817, 0.0], [0.0, 0.0, 3.9835], [2.817, 2.817, 3.9835], [2.817, 0.0, 1.99175], [0.0, 2.817, 1.99175], [2.817, 0.0, 5.97525], [0.0, 2.817, 5.97525]]}, "structure_after_relaxing_A": {"symbols": ["O", "O", "O", "O", "O", "O", "O", "O", "O", "O", "O", "O", "Ta", "Ta", "Ta", "Sb", "K", "K", "K", "K"], "cell": [[5.634, 0.0, 0.0], [0.0, 5.634, 0.0], [0.000251, 0.000479, 7.963055]], "positions": [[1.408813, 1.409122, 7.963027], [4.2254, 1.408606, 3.8e-05], [1.408851, 4.225873, 7.963017], [4.225438, 4.225358, 2.8e-05], [8.2e-05, 6.5e-05, 1.990797], [2.81701, 2.817059, 1.989748], [1.408006, 1.408068, 3.981541], [4.226302, 1.408123, 3.98153], [1.407949, 4.226356, 3.981525], [4.226245, 4.226411, 3.981514], [5.634169, 0.000414, 5.972259], [2.817241, 2.81742, 5.973307], [0.0, 0.0, 0.0], [2.817, 2.817, 0.0], [0.000125, 0.00024, 3.981528], [2.817125, 2.81724, 3.981528], [2.817045, 8.1e-05, 1.988416], [3.1e-05, 2.817086, 1.988446], [2.817206, 0.000398, 5.974639], [0.00022, 2.817394, 5.974609]]}}], "superlattice": {"thicknesses_A": {"BiAl₀.₇₅Lu₀.₂₅O₃": 21.1, "KTa₀.₇₅Sb₀.₂₅O₃": 25.9}, "atoms_held": [1, 3, 6, 8, 11, 14, 17, 20, 23, 26, 29, 31, 34, 36, 39, 42, 45, 48, 51, 53, 56, 59, 63, 66, 70, 73, 76, 79, 82, 85, 89, 92, 95, 98, 102, 105, 108, 111, 115, 118], "structure_before_relaxing_A": {"symbols": ["O", "O", "O", "O", "O", "O", "O", "O", "O", "O", "O", "O", "O", "O", "O", "O", "O", "O", "O", "O", "O", "O", "O", "O", "O", "O", "O", "O", "O", "O", "O", "O", "O", "Al", "Al", "Al", "Al", "Al", "Al", "Al", "Al", "Lu", "Lu", "Lu", "Bi", "Bi", "Bi", "Bi", "Bi", "Bi", "Bi", "Bi", "Bi", "Bi", "Bi", "O", "O", "O", "O", "O", "O", "O", "O", "O", "O", "O", "O", "O", "O", "O", "O", "O", "O", "O", "O", "O", "O", "O", "O", "O", "O", "O", "O", "O", "O", "O", "O", "O", "O", "O", "O", "O", "O", "O", "Ta", "Ta", "Ta", "Ta", "Ta", "Ta", "Ta", "Ta", "Ta", "Ta", "Sb", "Sb", "Sb", "K", "K", "K", "K", "K", "K", "K", "K", "K", "K", "K", "K", "K"], "cell": [[5.634, 0.0, 0.0], [0.0, 5.634, 0.0], [0.219006, 0.149045, 46.976405]], "positions": [[1.549184, 1.580423, 46.61119], [1.40952, 1.48501, 7.306231], [1.488862, 1.538642, 14.977677], [4.160686, 1.314389, 7.988742], [4.240028, 1.368021, 15.660188], [1.771662, 4.522288, 46.659109], [1.631998, 4.426875, 7.35415], [1.71134, 4.480507, 15.025596], [4.383164, 4.256254, 8.036661], [4.462506, 4.309886, 15.708107], [0.417832, 0.178161, 1.86306], [0.497174, 0.231793, 9.534506], [0.576516, 0.285425, 17.205952], [2.358508, 2.818004, 1.75037], [2.43785, 2.871636, 9.421816], [2.517192, 2.925268, 17.093262], [0.994007, 1.6702, 4.01561], [1.073349, 1.723832, 11.687056], [1.152691, 1.777464, 19.358502], [4.115357, 1.061175, 3.436246], [4.194699, 1.114807, 11.107692], [4.274041, 1.168439, 18.779138], [1.597985, 4.626457, 4.2352], [1.677327, 4.680089, 11.906646], [1.756669, 4.733721, 19.578092], [4.719335, 4.017432, 3.655837], [4.798677, 4.071064, 11.327283], [4.878019, 4.124696, 18.998729], [5.29551, 5.509471, 5.808386], [5.374852, 5.563103, 13.479832], [3.354834, 2.869628, 5.921076], [3.434176, 2.92326, 13.592522], [3.513518, 2.976892, 21.263968], [0.0, 0.0, -0.0], [0.079342, 0.053632, 7.671446], [0.158684, 0.107264, 15.342892], [2.896342, 2.870632, 7.671446], [2.975684, 2.924264, 15.342892], [0.039671, 0.026816, 3.835723], [0.119013, 0.080448, 11.507169], [0.198355, 0.13408, 19.178615], [2.856671, 2.843816, 3.835723], [2.936013, 2.897448, 11.507169], [3.015355, 2.95108, 19.178615], [3.031208, 5.551408, 1.754933], [3.11055, 5.60504, 9.426379], [3.189892, 5.658672, 17.097825], [0.110597, 2.432548, 1.965214], [0.189939, 2.48618, 9.63666], [0.269281, 2.539812, 17.308106], [2.682133, 0.136224, 5.916513], [2.761475, 0.189856, 13.587959], [5.602745, 3.255084, 5.706232], [5.682087, 3.308716, 13.377678], [0.127429, 3.362348, 21.049124], [1.626815, 1.556251, 23.087212], [1.627066, 1.55673, 31.050267], [1.627317, 1.557209, 39.013322], [4.443653, 1.556214, 23.087278], [4.443904, 1.556693, 31.050333], [4.444155, 1.557172, 39.013388], [4.2254, 1.408606, 3.8e-05], [1.626853, 4.373002, 23.087202], [1.627104, 4.373481, 31.050257], [1.627355, 4.37396, 39.013312], [4.443691, 4.372966, 23.087268], [4.443942, 4.373445, 31.050323], [4.444193, 4.373924, 39.013378], [4.225438, 4.225358, 2.8e-05], [0.218335, 0.147673, 25.078037], [0.218586, 0.148152, 33.041092], [0.218837, 0.148631, 41.004147], [3.035263, 2.964667, 25.076988], [3.035514, 2.965146, 33.040043], [3.035765, 2.965625, 41.003098], [1.626259, 1.555676, 27.068781], [1.62651, 1.556155, 35.031836], [1.626761, 1.556634, 42.994891], [4.444555, 1.555731, 27.06877], [4.444806, 1.55621, 35.031825], [4.445057, 1.556689, 42.99488], [1.626202, 4.373964, 27.068765], [1.626453, 4.374443, 35.03182], [1.626704, 4.374922, 42.994875], [4.444498, 4.374019, 27.068754], [4.444749, 4.374498, 35.031809], [4.445, 4.374977, 42.994864], [0.218171, 0.147543, 21.096444], [0.218422, 0.148022, 29.059499], [0.218673, 0.148501, 37.022554], [0.218924, 0.14898, 44.985609], [3.035494, 2.965028, 29.060547], [3.035745, 2.965507, 37.023602], [3.035996, 2.965986, 44.986657], [0.218253, 0.147608, 23.08724], [0.218504, 0.148087, 31.050295], [0.218755, 0.148566, 39.01335], [3.035253, 2.964608, 23.08724], [3.035504, 2.965087, 31.050295], [3.035755, 2.965566, 39.01335], [2.817, 2.817, -0.0], [0.218378, 0.147848, 27.068768], [0.218629, 0.148327, 35.031823], [0.21888, 0.148806, 42.994878], [3.035378, 2.964848, 27.068768], [3.035629, 2.965327, 35.031823], [3.03588, 2.965806, 42.994878], [3.035298, 0.147689, 25.075656], [3.035549, 0.148168, 33.038711], [3.0358, 0.148647, 41.001766], [0.218284, 2.964694, 25.075686], [0.218535, 2.965173, 33.038741], [0.218786, 2.965652, 41.001796], [3.035208, 0.147527, 21.098824], [3.035459, 0.148006, 29.061879], [3.03571, 0.148485, 37.024934], [3.035961, 0.148964, 44.987989], [0.218473, 2.965002, 29.061849], [0.218724, 2.965481, 37.024904], [0.218975, 2.96596, 44.987959]]}, "structure_after_relaxing_A": {"symbols": ["O", "O", "O", "O", "O", "O", "O", "O", "O", "O", "O", "O", "O", "O", "O", "O", "O", "O", "O", "O", "O", "O", "O", "O", "O", "O", "O", "O", "O", "O", "O", "O", "O", "Al", "Al", "Al", "Al", "Al", "Al", "Al", "Al", "Lu", "Lu", "Lu", "Bi", "Bi", "Bi", "Bi", "Bi", "Bi", "Bi", "Bi", "Bi", "Bi", "Bi", "O", "O", "O", "O", "O", "O", "O", "O", "O", "O", "O", "O", "O", "O", "O", "O", "O", "O", "O", "O", "O", "O", "O", "O", "O", "O", "O", "O", "O", "O", "O", "O", "O", "O", "O", "O", "O", "O", "O", "Ta", "Ta", "Ta", "Ta", "Ta", "Ta", "Ta", "Ta", "Ta", "Ta", "Sb", "Sb", "Sb", "K", "K", "K", "K", "K", "K", "K", "K", "K", "K", "K", "K", "K"], "cell": [[5.634, 0.0, 0.0], [0.0, 5.634, 0.0], [0.219006, 0.149045, 46.976405]], "positions": [[1.78292, 1.410224, 46.853481], [1.40952, 1.48501, 7.306231], [1.460594, 1.556452, 14.951458], [4.160686, 1.314389, 7.988742], [4.234651, 1.34683, 15.616637], [1.647724, 4.360384, 46.880312], [1.631998, 4.426875, 7.35415], [1.709683, 4.476545, 15.02016], [4.383164, 4.256254, 8.036661], [4.456663, 4.302748, 15.683836], [0.417376, 0.149598, 1.899521], [0.497174, 0.231793, 9.534506], [0.554857, 0.304934, 17.149235], [2.591981, 2.592982, 1.791201], [2.43785, 2.871636, 9.421816], [2.563554, 2.856381, 17.060051], [1.048746, 1.640029, 4.050081], [1.073349, 1.723832, 11.687056], [1.175985, 1.782797, 19.229051], [4.192159, 1.15771, 3.418247], [4.194699, 1.114807, 11.107692], [4.32347, 1.172476, 18.770536], [1.590386, 4.64751, 4.22994], [1.677327, 4.680089, 11.906646], [1.640899, 4.558223, 19.360886], [4.723237, 4.011201, 3.723561], [4.798677, 4.071064, 11.327283], [4.791102, 4.222223, 19.008064], [5.302054, 5.514743, 5.819828], [5.374852, 5.563103, 13.479832], [3.354036, 2.836892, 5.934167], [3.434176, 2.92326, 13.592522], [2.839926, 2.941838, 21.239955], [0.053664, -0.052817, -0.136193], [0.079342, 0.053632, 7.671446], [0.164727, 0.113157, 15.310436], [2.896342, 2.870632, 7.671446], [3.017596, 2.933095, 15.329538], [0.020062, 0.015314, 3.865591], [0.119013, 0.080448, 11.507169], [0.23777, 0.141091, 19.106804], [2.820607, 2.930945, 3.882105], [2.936013, 2.897448, 11.507169], [3.143391, 2.923236, 19.116148], [2.722665, 5.880735, 1.572244], [3.11055, 5.60504, 9.426379], [3.268111, 5.658184, 17.109569], [-0.073177, 2.354836, 2.045958], [0.189939, 2.48618, 9.63666], [0.375557, 2.539196, 17.22744], [2.644742, 0.185165, 5.914131], [2.761475, 0.189856, 13.587959], [5.577477, 3.253946, 5.727124], [5.682087, 3.308716, 13.377678], [0.538293, 3.360713, 20.811051], [1.564898, 1.559295, 23.151992], [1.627066, 1.55673, 31.050267], [1.637343, 1.549727, 39.001255], [4.382355, 1.579187, 23.137869], [4.443904, 1.556693, 31.050333], [4.451384, 1.552761, 39.009304], [4.325607, 1.347431, 0.1874], [1.524409, 4.358494, 23.088381], [1.627104, 4.373481, 31.050257], [1.634488, 4.363965, 38.999921], [4.359972, 4.398605, 23.142758], [4.443942, 4.373445, 31.050323], [4.448392, 4.366729, 39.007694], [4.248392, 4.230597, 0.079437], [0.171708, 0.147726, 25.101823], [0.218586, 0.148152, 33.041092], [0.24614, 0.131575, 40.999668], [2.971478, 2.984404, 25.14115], [3.035514, 2.965146, 33.040043], [3.034552, 2.953887, 40.972006], [1.593394, 1.566016, 27.097058], [1.62651, 1.556155, 35.031836], [1.652636, 1.542502, 42.996247], [4.412145, 1.567107, 27.086683], [4.444806, 1.55621, 35.031825], [4.465651, 1.541697, 42.953179], [1.595016, 4.385947, 27.101031], [1.626453, 4.374443, 35.03182], [1.655227, 4.349888, 43.00546], [4.411201, 4.383304, 27.096034], [4.444749, 4.374498, 35.031809], [4.465478, 4.348494, 42.955731], [0.109531, 0.081151, 21.132139], [0.197723, 0.154691, 29.068761], [0.218673, 0.148501, 37.022554], [0.186023, 0.121052, 44.980125], [3.0198, 2.967901, 29.076039], [3.035745, 2.965507, 37.023602], [3.132099, 2.937505, 44.913085], [0.211192, 0.232369, 23.098594], [0.218504, 0.148087, 31.050295], [0.226878, 0.14147, 39.031789], [3.057335, 3.018311, 23.180222], [3.035504, 2.965087, 31.050295], [3.041947, 2.95903, 38.985439], [2.821597, 2.933915, -0.165345], [0.187904, 0.158241, 27.08531], [0.218629, 0.148327, 35.031823], [0.235257, 0.127044, 43.041377], [3.00352, 2.975753, 27.111662], [3.035629, 2.965327, 35.031823], [3.060084, 2.946922, 42.917219], [2.999623, 0.170423, 25.127403], [3.035549, 0.148168, 33.038711], [3.048198, 0.135556, 40.980883], [0.19271, 2.995865, 25.121737], [0.218535, 2.965173, 33.038741], [0.234508, 2.951689, 40.983287], [3.061116, 0.217905, 21.128653], [3.019901, 0.15272, 29.079211], [3.03571, 0.148485, 37.024934], [3.075673, 0.161732, 44.891054], [0.20235, 2.970392, 29.078902], [0.218724, 2.965481, 37.024904], [0.247861, 2.921398, 44.96123]]}}, "run_times": ["r²SCAN relaxation of a strained layer in the DFT code, 4 runs (20 atoms): 26 to 258 s each on 16 vCPUs (AMD EPYC, Intel Xeon).", "r²SCAN bands and permittivity of a strained layer in the DFT code (20 atoms): 156 s on 16 vCPUs (Intel Xeon).", "r²SCAN, HSE06, dielectric-dependent hybrid and spin–orbit levels of a strained layer in the DFT code, 2 runs (20 atoms): 132 to 229 s each on 16 vCPUs (AMD EPYC, Intel Xeon).", "r²SCAN bands and permittivity of a strained layer in the DFT code (20 atoms): 357 s on 16 vCPUs (AMD EPYC).", "r²SCAN relaxation of the superlattice (120 atoms): 781 s on 16 vCPUs (Intel Xeon)."]}